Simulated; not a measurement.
{"formula": "Ti4CoNi", "space_group": "P4/mmm", "property": "Bader charges", "method": {"name": "r²SCAN, with Bader's analysis of an all-electron density by linearised augmented plane waves (LAPW), on the structure that was relaxed by PAW", "program": "The DFT code, after a first analysis in the DFT code", "known_error": "LAPW is used since a first analysis by PAW showed a very flat density between the atoms. There a small change of the density can create, remove or multiply the electrons outside the atoms, and the DFT code warns that even a small error or strain can change an atom's charge by over 1 e. We give no figure for LAPW's own error, and these values are for one functional, one volume and one k-mesh, and for its default basis. A larger basis can still change or remove a faint maximum."}, "notes": ["Sites are numbered by element in the order of the structure's list, and are given only where an element's atoms differ by 0.05 e or more.", "A Bader charge is not an oxidation state: in a salt it's usually smaller, and in an alloy it also counts how the atoms share the space.", "Our own script averages the atoms' charges, and gives any maximum of the density on a bond between two like atoms of a non-metal or metalloid to those atoms.", "Electrons between the atoms, as in an electride, count as an atom's unless the density has a maximum there.", "The remaining notes are on the crystal's structure and ground state.", "r²SCAN puts the magnetic metals Cr, Fe and Co too low in energy beside many of their compounds, so one that has been made can seem unstable, most of all where that element is among its competing phases.", "r²SCAN can give a metal moments that are too large, or that the real one lacks, and can choose the wrong order."], "caution": "The crystal's structure or ground state is in some doubt; see the notes after the results.", "structure": {"cell": {"a": 2.994, "c": 9.647}, "sites": [["Ti", "2g", 0, 0, 0.3425], ["Ti", "2h", 0.5, 0.5, 0.155], ["Co", "1a", 0, 0, 0], ["Ni", "1d", 0.5, 0.5, 0.5]], "relaxed_in": "r²SCAN", "starting_structure": "a calculated one from the Open Quantum Materials Database"}, "values": {"mean_charges_e": {"Ti": 0.81, "Co": -1.43, "Ni": -1.42}, "charges_of_unlike_sites_e": {"Ti1": 0.76, "Ti2": 0.86}, "mean_basin_volumes_Å3": {"Ti": 12.3, "Co": 17.7, "Ni": 17.8}, "electrons_outside_the_atoms_per_formula_unit": 0.38}, "ground_state": {"method": "r²SCAN", "program": "dft", "energy_above_hull_meV_per_atom": 9, "magnetic_order": "ferromagnetic", "kind_of_order_is_decided_in_this_method": false}, "notes_on_the_results": {"notes": ["The density has maxima away from the nuclei, whose 0.38 electrons per formula unit belong to no atom.", "Those maxima are faint: on the way to a nearby nucleus the density falls by at most 0.18%. The charges of a formula unit's atoms add up to the electrons outside the atoms, and so depend on them too.", "No other run in this record confirms LAPW's figures.", "The LAPW run was spin-polarised, and its cell of 6 atoms ended with an absolute magnetisation of 2.04 μB, for the first analysis's 1.99.", "The remaining notes are on the crystal's structure and ground state.", "The magnetic order is undecided, since the lowest states are too close to rank with confidence."]}, "run_times": {"this_property": ["r²SCAN single point with Bader charges (6 atoms, 1,152 k-points, spin-polarised): 95 s on 4 vCPUs (AMD EPYC).", "r²SCAN all-electron LAPW single point with Bader charges (6 atoms, 1,152 k-points, spin-polarised): 8.7 min on 4 vCPUs (Intel Xeon).", "Together these used 41 vCPU-minutes."]}}